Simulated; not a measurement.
{"formula": "Tl2CoF6", "space_group": "C2/m", "property": "electric field gradients and quadrupole couplings", "method": {"name": "r²SCAN+U (U = 2.3 eV on Co)", "program": "dft", "known_error": "In our tests on 74 crystals, none a known magnet or with a U, 83 quadrupole couplings lay typically 10% from the measured ones, but small ones can be far off, and in four salts with nearly degenerate d orbitals Fe's Mössbauer splittings were mostly 1.6 to 3 times too large."}, "notes": ["The gradients are for atoms at rest. Vzz is the tensor's principal value of largest size. A coupling is the size of eQVzz/h, for the isotope's tabulated quadrupole moment Q (Stone, IAEA, INDC(NDS)-0833, 2021). A site's number counts its element's sites in the structure's order.", "Spin–orbit coupling is left out, which can move the gradients at and beside Tl. In our tests it moved some heavy elements' by next to nothing, and Bi's in Bi₂Se₃ by over half.", "We haven't compared a gradient at Tl with measurement, so the known error doesn't cover it.", "The gradients are those of the magnetic state, whose order, uneven filling of the orbitals or slight distortion can give a site a gradient or an asymmetry that the structure's symmetry forbids. Where it makes a site's atoms differ, the largest is given. An NQR line leaves out the hyperfine field of that order, which would split it.", "The remaining notes are on the crystal's structure and ground state.", "r²SCAN+U can choose the wrong magnetic order, or give one to a crystal that really has none.", "With a U, an order of the d orbitals can distort a crystal far more than it really does."], "caution": "Some of these results are doubtful; see the notes after them.", "values": {"sites": {"Tl": {"Vzz_1e21_V_per_m2": -12.2, "asymmetry": 0.76}, "Co": {"Vzz_1e21_V_per_m2": 14.3, "asymmetry": 0.04, "Vzz_axis": "towards a neighbouring F", "isotope": "59Co", "quadrupole_coupling_size_MHz": 145, "highest_NQR_line_MHz": 31.1}, "F1": {"Vzz_1e21_V_per_m2": 6.68, "asymmetry": 0.92}, "F2": {"Vzz_1e21_V_per_m2": 5.15, "asymmetry": 0.76}}}, "structure": {"cell": {"a": 9.793, "b": 5.528, "c": 4.756, "beta": 103.09}, "sites": [["Tl", "4i", 0.3488, 0, 0.32], ["Co", "2a", 0, 0, 0], ["F", "4i", 0.1039, 0, 0.7254], ["F", "8j", 0.1348, 0.2446, 0.1965]], "relaxed_in": "r²SCAN+U (U = 2.3 eV on Co)", "starting_structure": "a calculated one from the Open Quantum Materials Database"}, "ground_state": {"method": "r²SCAN+U", "program": "dft", "energy_above_hull_meV_per_atom": 160, "magnetic_order": "antiferromagnetic"}, "notes_on_the_results": {"notes": ["By Löwdin's projections, Co's d orbitals hold 6.74 electrons, and dxy + dx²−y² − (dxz + dyz)/2 − dz² is +0.71, with z along the axis of Vzz. These counts move charge from anions to cations, so they compare only between sites with like neighbours, and to about 0.03 electron. A positive imbalance makes Vzz more positive, but uneven p orbitals, which aren't counted, often outweigh it.", "At Tl, F1 and F2, a coarser mesh of k-points may change the gradient by up to a quarter, or by 0.04 × 10²¹ V/m² where it is small.", "Where the asymmetry is near 1, Vzz's sign and axis say little.", "The remaining notes are on the crystal's structure and ground state.", "The crystal's relaxation began in space group P-3m1 with 9 atoms in the primitive cell, and didn't keep that symmetry.", "The electrons with a U may settle in several states, and this is the lowest that a search found in this cell.", "The crystal comes out as a metal with its U, which suits insulators: a U favours moments, and an order of charges or orbitals that would open a gap can be missed."]}, "run_times": {"this_property": ["r²SCAN+U single point with electric field gradients, 2 runs (18 atoms, spin-polarised): 90 s (360 k-points) and 4.6 min (770 k-points) on 16 vCPUs.", "r²SCAN+U single point (18 atoms, 360 k-points, spin-polarised): 1.9 min on 16 vCPUs (AMD EPYC).", "Together these used 2.1 vCPU-hours."]}}